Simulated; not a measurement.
{"formula": "MgCdO2", "space_group": "Cm", "property": "doping limits", "method": {"name": "r²SCAN supercells of the charged native defects, at one k-point, corrected for their size, and set against HSE06's band edges", "program": "VASP 6.6.1, with our DFT code for the band edges and the permittivity, and pydefect 0.10.1 for the correction", "known_error": "Where two crystals' limits differed by 0.75 eV or more, the one with the lower value had reached the higher measured carrier density in 26 of 26 p-type pairs, mostly against three oxides, and 36 of 47 n-type ones, and in wide gaps the limits can be too hopeful by 0.7 eV or more."}, "notes": ["The limits are from vacancies of Mg, Cd and O; interstitial Mg, Cd and O; the antisites O on Mg, O on Cd, Mg on O and Cd on O. Of the sites of O, only three were calculated. Net charges are in brackets, with any spin. With its electrons paired, each is taken at its usual charges, or, if it has none, at growing charges of both signs, up to one that is too great for it, and beyond 4 only as far as its ions' full charges lead. Unpaired electrons are tried where one of those states has a level for them. A listed state needn't be the defect's stable one anywhere in the gap, and at a high charge may include carriers that the host traps beside it. The supercell has 72 atoms, and its images lie 10.1 Å apart. There, at one mean-value k-point, away from Γ, VASP relaxed 101 defect structures with PBEsol, and then, with r²SCAN, each defect's best at each charge that it held. A relaxation stops, often at its first step in the second functional, once it is predicted to gain under 4 meV more in the first or 8 meV in the second, and that gain is counted. One that runs out of steps may have up to 50 meV left. The size correction (after Kumagai and Oba) uses a static permittivity of 7.3 to 8.1 by axis.", "A limit is the Fermi level at which the first of these native defects costs nothing, and says nothing of whether a dopant dissolves or is shallow.", "The remaining notes are on the crystal's structure and ground state.", "The gap of an oxide of Zn, Cd, In or tetravalent Sn in r²SCAN is often half the real one."], "caution": "Some of these results are doubtful; see the notes after them.", "structure": {"cell": {"a": 11.229, "b": 3.363, "c": 5.952, "beta": 99.67}, "sites": [["Mg", "2a", 0, 0, 0], ["Mg", "2a", 0.2581, 0, 0.7583], ["Cd", "2a", 0.5074, 0, 0.5137], ["Cd", "2a", 0.7488, 0, 0.2342], ["O", "2a", 0.0811, 0, 0.7308], ["O", "2a", 0.3088, 0, 0.4593], ["O", "2a", 0.549, 0, 0.1668], ["O", "2a", 0.8222, 0, 0.9148]], "relaxed_in": "r²SCAN", "starting_structure": "a calculated one from the Alexandria database"}, "values": {"host_band_gap_eV": 2.42, "p_type_limit_above_valence_band_eV": null, "n_type_limit_below_conduction_band_eV": -1.87, "growth_for_these_limits": "the best for each doping"}, "ground_state": {"method": "r²SCAN", "program": "our DFT code", "energy_above_hull_meV_per_atom": 121, "magnetic_order": "none"}, "notes_on_the_results": {"notes": ["Aligned by the mean electrostatic potential, HSE06's valence-band top lies 0.72 eV below r²SCAN's, and its conduction-band bottom 0.25 eV above r²SCAN's, whose gap is 1.45 eV with the supercell's settings. The chemical potentials are bounded by the crystal's competing phases, calculated in our DFT code with r²SCAN at 0 K, and by O₂ at 1000 K and 1 bar, with free energies from CODATA and the NIST-JANAF tables. Any lower form of its own formula is ignored. These energies put the crystal 121 meV per atom above its competing phases of other formulas, so it is taken as level with them, which narrows the chemical potentials' range or fixes them. No growth is in equilibrium with so unstable a crystal. Its own atoms' chemical potentials are on average 0.12 eV higher than those that are used, and one element's may be many times that, which could shift a limit either way.", "p-type limit: not settled, since the whole cell rearranged around one form of Mg on O (4+), which might pin first. The structures that did settle put it at 0.27 eV or more, counted from the valence-band top into the gap. With the Fermi level at that value, the O vacancy (2+) costs nothing. This is with chemical potentials, counted from the elements at 0 K, of −4.85 eV for Mg, −1.41 eV for Cd and −1.10 eV for O, in equilibrium with O₂ gas at 1000 K and 1 bar, solid CdO from the Materials Project and solid MgO from the Materials Project.", "In that growth, with the Fermi level at the valence-band top, the formation energies, in the order in which the donors would pin it, are −0.53 eV for the O vacancy (2+), −0.30 eV for interstitial Mg (2+), 0.36 eV for interstitial Cd (2+), 0.97 eV for Cd on O (4+), 0.87 eV for Cd on O (3+, spin 1/2), 2.12 eV for Mg on O (4+), 1.09 eV for Cd on O (2+), 0.73 eV for the O vacancy (+, spin 1/2), 2.32 eV for Mg on O (3+, spin 1/2), 2.58 eV for Mg on O (2+), 4.13 eV for O on Mg (2+), 2.50 eV for interstitial Cd (+, spin 1/2), 4.23 eV for O on Cd (+, spin 1/2) and 4.41 eV for O on Mg (+, spin 1/2). Where a defect costs more at a greater charge, by these energies it never takes that charge with the Fermi level in the gap. Around the O vacancy (2+), its nearest Mg (at first 1.96 Å away) moves about 0.4 Å outwards, and its 3 nearest Cd (at first 2.19 Å away) move about 0.35 Å outwards.", "n-type limit: −1.87 eV, counted from the conduction-band bottom into the gap, and so inside the band. Only with the Fermi level there would the Cd vacancy (2−) cost nothing. This is with chemical potentials, counted from the elements at 0 K, of −3.43 eV for Mg, 0.00 eV for Cd and −2.51 eV for O, in equilibrium with elemental Cd, solid CdO from the Materials Project and solid MgO from the Materials Project.", "In that growth, with the Fermi level at the conduction-band bottom, the formation energies, in the order in which the acceptors would pin it, are 3.74 eV for the Cd vacancy (2−), 3.97 eV for the Mg vacancy (2−), 4.44 eV for interstitial O (2−), 9.30 eV for O on Cd (4−), 9.66 eV for O on Mg (4−), 8.23 eV for O on Cd (3−, spin 1/2), 8.59 eV for O on Mg (3−, spin 1/2), 7.06 eV for O on Cd (2−), 7.48 eV for O on Mg (2−), 4.05 eV for interstitial O (−, spin 1/2), 4.43 eV for the Cd vacancy (−, spin 1/2), 4.66 eV for the Mg vacancy (−, spin 1/2), 7.48 eV for O on Cd (−, spin 1/2) and 7.59 eV for O on Mg (−, spin 1/2). Where a defect costs more at a greater charge, by these energies it never takes that charge with the Fermi level in the gap. Around the Cd vacancy (2−), its 4 nearest O (at first 2.20 Å away) move about 0.25 Å outwards.", "HSE06 often falls short in a gap this wide. DD-RSH-CAM, a hybrid whose exact exchange follows the crystal's screening in r²SCAN, puts the band edges 3.7 eV apart, by our DFT code and without spin–orbit coupling. In oxides that is often 0.5 eV or more too wide. With its edges in place of HSE06's, the same defects would give an n-type limit of −1.62 eV. In our tests on four oxides and nitrides, published n-type limits lay within about 0.2 eV of DD-RSH-CAM's, and three p-type ones between the two hybrids'.", "O on Mg (4+), O on Mg (3+), O on Cd (2+), O on Cd (4+) and O on Cd (3+) are left out, since each doesn't hold that charge here, and takes electrons from the valence band or from distant atoms. Mg on O (2−), Mg on O (−), Cd on O (2−) and Cd on O (−) are left out, since each doesn't hold that charge here, and gives electrons to the conduction band or to distant atoms. Whether a defect holds a charge was tested only in PBEsol or r²SCAN, so a state that is left out might be held with the Fermi level between r²SCAN's band edge and HSE06's. The n-type limit lies beyond r²SCAN's own band edge, so such a state could pin the Fermi level sooner. Far inside a band, a charge state that wasn't calculated can form first. So may one that the defect doesn't hold at the band's edge. Such a limit can therefore be too hopeful, by up to about 1 eV.", "The remaining notes are on the crystal's structure and ground state.", "Another structure of this formula, one from OQMD in space group R-3m, lies 62 meV per atom below the crystal."]}, "run_times": {"this_property": ["Our DFT code, r²SCAN single point (8 atoms, 80 k-points): 5 s on 4 vCPUs (AMD EPYC).", "Our DFT code, HSE06 single point (8 atoms, 128 k-points): 41 s on 16 vCPUs (AMD EPYC).", "Our DFT code, r²SCAN single point with band energies (8 atoms, 225 k-points, bands at 4 k-points): 7 s on 4 vCPUs (AMD EPYC).", "Our DFT code, r²SCAN DFPT Γ-point phonons, permittivity and Born charges with their ground state (8 atoms, 216 k-points, further k-points of its own for the field's response): 83 s on 16 vCPUs (AMD EPYC).", "pydefect, finite-size charge corrections, 130 runs: 2 to 4 s each on 4 vCPUs, summing to 5.2 min.", "Our DFT code, r²SCAN DFPT permittivity and Born charges with their ground state (8 atoms, 216 k-points, further k-points of its own for the field's response): 75 s on 16 vCPUs (AMD EPYC).", "Our DFT code, RPA@r²SCAN dielectric matrix at one q-point with its ground state (8 atoms, 6 k-points, 995 empty bands, 150 eV screening cutoff): 15 s on 16 vCPUs (AMD EPYC).", "Our DFT code, DD-RSH-CAM single point (8 atoms, 128 k-points): 70 s on 16 vCPUs (Intel Xeon).", "Its runs, timed or not, include those on the perfect crystal, and any on an element, but not those behind its hull of competing phases."]}}